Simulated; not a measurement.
{"formula": "ZrB2", "space_group": "P6/mmm", "property": "the elastic constants, and the bulk, shear and Young's moduli, in HSE06", "method": {"name": "small strains in HSE06, starting from the crystal as relaxed in HSE06", "program": "dft", "run_in": "HSE06", "as_run": ["The DFT code strained the relaxed crystal in HSE06. Its stresses are corrected for a coarse k-mesh by runs of r²SCAN. r²SCAN has next to no gap there, so that correction is rough."], "in_general": "The crystal is relaxed in HSE06, with D3 dispersion if its ground state is in HSE06+D3 or has layers, chains or molecules, and strained slightly along each independent direction, in its magnetic order. Each cell's atoms are relaxed on a coarse k-mesh, and r²SCAN's change of stress on a fine one corrects for that, except in magnetic, correlated or nearly gapless insulators. The moduli are Hill's means at 0 K. The DFT code relaxes the crystal and each strained cell's atoms, and gives the stresses. Our own scripts combine them and fit the constants."}, "caution": "Some of these results are doubtful; see the notes after them.", "structure": {"cell": {"a": 3.159, "c": 3.524}, "sites": [["Zr", "1a", 0, 0, 0], ["B", "2d", "1/3", "2/3", 0.5]], "relaxed_in": "HSE06", "starting_structure": "a measured one from the Crystallography Open Database"}, "values": {"bulk_modulus_in_HSE06_in_GPa": 253, "shear_modulus_in_HSE06_in_GPa": 253, "Young's_modulus_in_HSE06_in_GPa": 570}, "notes_on_the_results": {"notes": ["The DFT code strained the relaxed crystal in HSE06. Its stresses are corrected for a coarse k-mesh by runs of r²SCAN. r²SCAN has next to no gap there, so that correction is rough.", "Elastic constants in GPa (atoms relaxed under strains of about 2%, x along a and y in the plane of a and b): C₁₁ = 608, C₁₂ = 55.0, C₁₃ = 122, C₃₃ = 469, C₄₄ = 272.", "A polycrystal, by Hill's mean: bulk modulus 253 GPa, shear modulus 253 GPa, Young's modulus 570 GPa, Poisson's ratio 0.12.", "With 1,210 k-points on the coarse mesh in place of 900, the bulk and shear moduli are 253 and 252 GPa, and single strains' stiffnesses move by up to 1%.", "Held at the hybrid's lattice and not its own, and with its atoms relaxed, r²SCAN gives a bulk modulus of 256 GPa and a shear modulus of 245 GPa."], "on_the_method": {"caveats": ["With 1,210 k-points on the coarse mesh in place of 900, the bulk and shear moduli are 253 and 252 GPa, and single strains' stiffnesses move by up to 1%."]}}, "run_times": {"this_calculation": ["r²SCAN relaxation in a fixed cell for the elastic constants, 5 runs (3 atoms, 11,109 k-points): from 5 s (1 step) to 27 s (3 steps) on 16 vCPUs, summing to 60 s.", "HSE06 relaxation in a fixed cell for the elastic constants, 4 runs (3 atoms, 900 k-points): from 15 s (1 step) to 2.0 min (3 steps) on 16 vCPUs, summing to 3.7 min.", "r²SCAN single point for the elastic constants, 10 runs (3 atoms): from 1 s (900 k-points) to 7 s (11,109 k-points) on 4 vCPUs, summing to 28 s.", "r²SCAN single point for the elastic constants, 2 runs (3 atoms, 11,109 k-points): 5 to 7 s each on 16 vCPUs (AMD EPYC).", "HSE06 single point for the elastic constants, 4 runs (3 atoms, 1,210 k-points): 28 to 88 s each on 16 vCPUs, summing to 3.5 min.", "Together these used 2.3 vCPU-hours."]}}